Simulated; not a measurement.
{"material": "Ni₃Ge on ZnSe(110)", "family": "metallic compounds on III–V and II–VI semiconductors", "design": {"semiconductor": "ZnSe", "face": "(110)", "contact": "Ni3Ge"}, "name": "Ni₃Ge on ZnSe(110)", "semiconductor": "ZnSe", "semiconductor_face": "(110)", "contact": "Ni3Ge", "contact_structure": "Cu₃Au type", "contact_space_group": "Pm-3m", "spin": "none, so any magnetic order is left out", "terminating_element": null, "segregated_element": null, "method": "Periodic cells of alternating semiconductor and contact, each with two interfaces and its own orientation of the contact, which takes the strain. The learned potential PET-MAD chose each cell's endings and arrangement. Our DFT code then relaxed all but the semiconductor's middle in r²SCAN (PAW, 480 eV). A barrier joins r²SCAN's Fermi level to the bulk's HSE06 band edges through the electrostatic potential in that middle, with spin–orbit coupling in the valence edge. It and the interface energy are means of the cell's two interfaces. The interface energy is against the bulk semiconductor and the strained contact, whose strain energy is the learned potential's, at the chemical potentials given, which are in the middle of any range that is left free, and against the pure element for any added atoms. That with no reservoir has each cell at the potentials that favour it least, of those that the two crystals allow. A relaxation has settled once its forces are under 0.12 eV/Å and the next step promises under 0.03 eV, or once they are under 0.35 eV/Å and two steps have gained under 0.03 eV.", "check_against_measurements": {"summary": "This method failed its comparison with measurements on such contacts. Against 47 published barriers of cleanly laid contacts on III–V crystals, nearly all pure metals and two on an antimony-covered face, it was 0.30 eV off (root mean square), and 0.19 eV too low on average. The difference between two contacts on one crystal was 0.22 eV off, which is worse than the 0.17 eV of predicting none, though the difference between two semiconductors under one metal did beat that. These compounds, the ordered alloys and interface energies are unchecked. So these values are this method's, and aren't known to be a real contact's.", "properties": {}}, "notes": ["with one cell, the barrier is that of the arrangement found, and another search could give a different one", "every interface is clean and at 0 K; the search lets the outer 3 to 4 Å of each crystal mix, which for a reactive metal can take up most or all of the contact, as that may be only 11 Å thick", "the search is short and can miss the lowest arrangement, and the barriers have no image lowering or band bending", "the k-mesh is shifted to leave out the zone's centre, so states at a band's very edge aren't sampled; a negative barrier means that the Fermi level lies in the band, and its size is rough", "VASP supplied the band edges' small steps from the k-mesh to the true extrema, and the spin–orbit shift", "the comparison with measurements above has no II–VI crystal; in a separate one, electron barriers on ZnS, ZnTe and CdTe were nearly 0.4 eV too low"], "electron_barrier_eV": 0.7, "hole_barrier_eV": 1.59, "hse06_band_gap_eV": 2.29, "interface_energy_J_per_m2": 1.57, "interface_energy_with_no_reservoir_J_per_m2": 1.72, "values_are": "means over the cells", "cells_without_a_result": 0, "barrier_standard_error_eV": 0.14, "barrier_standard_error_is": "from the 0.14 eV by which such a contact's cells usually scatter", "chemical_potentials_against_the_elements_eV": {"Zn": -0.85, "Se": -0.85, "Ni": -0.16, "Ge": -0.49}, "cells": [{"contact_face": "(110)", "contact_strains_percent": [-1.8, -1.8], "area_angstrom2": 68.1, "formula": "Ge24Ni64Se39Zn39", "electron_barrier_eV": 0.7, "hole_barrier_eV": 1.59, "interface_energy_J_per_m2": 1.57, "k_mesh": [4, 4, 1], "largest_force_eV_per_angstrom": 0.045, "relaxation_settled": true, "thickest_mixed_layer_angstrom": 0.0, "contact_atoms": 88, "contact_atoms_over_3.6_angstrom_from_the_semiconductors": 58, "structure_from_the_learned_potential": {"lattice_angstrom": [[4.007, 5.667, 0.0], [-8.015, 5.667, 0.0], [1.995, 1.414, 40.581]], "species": ["Ni", "Ni", "Ni", "Ge", "Ni", "Ge", "Ge", "Ge", "Ni", "Ni", "Ni", "Ni", "Ni", "Ni", "Ni", "Ni", "Ge", "Ge", "Ge", "Ge", "Ni", "Ni", "Ni", "Ni", "Zn", "Zn", "Se", "Se", "Zn", "Se", "Se", "Se", "Zn", "Se", "Zn", "Zn", "Zn", "Zn", "Zn", "Se", "Se", "Se", "Se", "Se", "Se", "Zn", "Zn", "Zn", "Se", "Se", "Se", "Zn", "Zn", "Zn", "Se", "Se", "Se", "Zn", "Zn", "Zn", "Se", "Se", "Se", "Zn", "Zn", "Zn", "Se", "Se", "Se", "Zn", "Zn", "Zn", "Se", "Se", "Se", "Zn", "Zn", "Zn", "Se", "Se", "Se", "Zn", "Zn", "Zn", "Se", "Se", "Se", "Zn", "Zn", "Zn", "Zn", "Zn", "Se", "Zn", "Se", "Se", "Se", "Zn", "Se", "Se", "Zn", "Zn", "Ni", "Ni", "Ni", "Ni", "Ge", "Ge", "Ge", "Ge", "Ni", "Ni", "Ni", "Ni", "Ni", "Ni", "Ni", "Ni", "Ge", "Ge", "Ge", "Ni", "Ge", "Ni", "Ni", "Ni", "Ni", "Ni", "Ni", "Ni", "Ni", "Ni", "Ni", "Ni", "Ge", "Ge", "Ge", "Ge", "Ni", "Ni", "Ni", "Ni", "Ni", "Ni", "Ni", "Ni", "Ni", "Ni", "Ni", "Ni", "Ge", "Ge", "Ge", "Ge", "Ni", "Ni", "Ni", "Ni", "Ni", "Ni", "Ni", "Ni", "Ni", "Ni", "Ni", "Ni"], "cartesian_positions_angstrom": [[1.676, 4.722, -16.524], [-4.329, 4.704, -16.506], [-0.318, 1.873, -16.512], [-2.33, 3.289, -16.5], [-2.306, 7.546, -16.468], [-6.317, 6.125, -16.478], [-4.32, 8.962, -16.476], [-0.315, 6.154, -16.436], [-0.346, 3.991, -15.3], [3.69, 5.425, -15.275], [-2.36, 5.382, -15.209], [-2.32, 9.648, -15.207], [-4.33, 6.883, -15.141], [1.692, 2.569, -15.149], [-0.253, 8.292, -15.094], [1.7, 6.897, -15.067], [1.711, 4.708, -14.128], [-0.314, 1.898, -14.06], [-2.286, 7.454, -14.033], [-4.404, 4.833, -14.052], [-4.345, 9.035, -13.813], [-6.451, 6.098, -13.804], [-0.324, 5.975, -13.785], [-1.864, 3.664, -13.45], [1.266, 7.289, -12.56], [-6.116, 8.132, -12.431], [-3.353, 10.321, -12.156], [-0.133, 4.392, -12.022], [-1.8, 8.475, -11.788], [-3.676, 4.089, -11.816], [1.978, 6.993, -10.133], [-5.963, 7.203, -10.106], [-3.963, 11.404, -10.029], [-1.993, 7.075, -9.876], [-4.013, 5.737, -9.958], [-0.024, 5.619, -9.888], [-2.033, 2.771, -8.076], [-5.977, 8.514, -8.017], [-2.012, 8.558, -7.94], [-3.999, 9.964, -8.047], [-3.999, 4.252, -8.018], [-0.019, 4.171, -7.971], [-2.004, 7.084, -6.011], [-6.011, 7.084, -6.011], [-2.004, 1.417, -6.011], [-4.007, 5.667, -6.011], [-8.014, 5.667, -6.011], [0.0, 5.667, -6.011], [-4.007, 4.25, -4.007], [-4.007, 9.918, -4.007], [0.0, 4.25, -4.007], [-2.004, 8.501, -4.007], [-6.011, 8.501, -4.007], [-2.004, 2.834, -4.007], [-2.004, 7.084, -2.004], [-6.011, 7.084, -2.004], [-2.004, 1.417, -2.004], [-4.007, 5.667, -2.004], [-8.014, 5.667, -2.004], [0.0, 5.667, -2.004], [-4.007, 4.25, 0.0], [-4.007, 9.918, 0.0], [0.0, 4.25, 0.0], [-2.004, 8.501, 0.0], [-6.011, 8.501, 0.0], [-2.004, 2.834, 0.0], [-2.004, 7.084, 2.004], [-6.011, 7.084, 2.004], [-2.004, 1.417, 2.004], [-4.007, 5.667, 2.004], [-8.014, 5.667, 2.004], [0.0, 5.667, 2.004], [-4.007, 4.25, 4.007], [-4.007, 9.918, 4.007], [0.0, 4.25, 4.007], [-2.004, 8.501, 4.007], [-6.011, 8.501, 4.007], [-2.004, 2.834, 4.007], [-2.004, 7.084, 6.011], [-6.011, 7.084, 6.011], [-2.004, 1.417, 6.011], [-4.007, 5.667, 6.011], [-8.014, 5.667, 6.011], [0.0, 5.667, 6.011], [-4.028, 9.839, 7.97], [0.006, 4.254, 8.019], [-4.0, 4.296, 8.046], [-2.012, 2.891, 7.94], [-1.971, 8.515, 8.015], [-6.042, 8.44, 8.074], [-4.032, 11.289, 9.886], [-0.006, 5.74, 9.958], [2.013, 7.075, 9.875], [-3.963, 5.738, 10.026], [-1.958, 7.204, 10.104], [-6.037, 6.993, 10.127], [0.328, 4.087, 11.811], [-1.806, 2.811, 11.786], [-4.146, 10.051, 12.013], [-3.361, 4.655, 12.151], [-2.128, 8.145, 12.424], [-6.748, 7.287, 12.556], [2.136, 3.664, 13.445], [3.676, 5.975, 13.774], [-2.45, 6.105, 13.795], [-4.352, 3.365, 13.806], [-0.403, 4.836, 14.043], [1.712, 7.452, 14.026], [-4.329, 7.565, 14.058], [-6.31, 4.706, 14.122], [-6.323, 6.893, 15.061], [-0.26, 2.626, 15.081], [-2.322, 8.235, 15.148], [-0.331, 6.882, 15.138], [-2.326, 3.982, 15.198], [1.641, 5.382, 15.201], [-4.331, 5.423, 15.269], [-4.36, 9.659, 15.293], [-0.322, 0.487, 16.426], [-4.328, 3.294, 16.471], [-2.318, 6.124, 16.472], [-2.313, 1.879, 16.459], [1.669, 3.287, 16.49], [-4.332, 7.539, 16.505], [-0.33, 4.702, 16.497], [-6.345, 4.719, 16.519], [-4.322, 9.671, 17.788], [1.691, 5.428, 17.746], [-0.316, 6.838, 17.732], [-2.322, 8.248, 17.736], [-6.35, 6.842, 17.716], [-0.336, 2.578, 17.739], [-2.334, 3.998, 17.758], [-4.34, 5.422, 17.778], [-4.332, 7.545, 19.033], [-0.325, 4.711, 19.019], [-6.336, 4.71, 19.043], [-2.328, 1.878, 19.026], [1.674, 3.294, 19.005], [-2.324, 6.129, 19.008], [-0.322, 0.465, 19.01], [-4.334, 3.29, 19.014], [-2.33, 8.25, 20.288], [-4.341, 9.671, 20.303], [1.673, 5.42, 20.273], [-0.326, 6.834, 20.283], [-4.327, 5.419, 20.294], [-6.329, 6.837, 20.27], [-0.322, 2.589, 20.292], [-2.328, 4.005, 20.29], [-2.326, 6.128, 21.552], [1.675, 3.294, 21.544], [-4.333, 3.291, 21.549], [-0.324, 0.464, 21.531], [-4.329, 7.545, 21.568], [-0.33, 4.711, 21.564], [-6.338, 4.706, 21.564], [-2.326, 1.88, 21.557], [-0.313, 6.843, 22.821], [-2.322, 8.254, 22.84], [-4.326, 9.664, 22.844], [1.688, 5.42, 22.786], [-2.34, 3.993, 22.834], [-4.338, 5.414, 22.817], [-6.345, 6.838, 22.796], [-0.342, 2.59, 22.855]]}, "structure_relaxed_in_r2scan": {"lattice_angstrom": [[4.007, 5.667, 0.0], [-8.015, 5.667, 0.0], [1.992, 1.415, 40.613]], "species": ["Ni", "Ni", "Ni", "Ge", "Ni", "Ge", "Ge", "Ge", "Ni", "Ni", "Ni", "Ni", "Ni", "Ni", "Ni", "Ni", "Ge", "Ge", "Ge", "Ge", "Ni", "Ni", "Ni", "Ni", "Zn", "Zn", "Se", "Se", "Zn", "Se", "Se", "Se", "Zn", "Se", "Zn", "Zn", "Zn", "Zn", "Zn", "Se", "Se", "Se", "Se", "Se", "Se", "Zn", "Zn", "Zn", "Se", "Se", "Se", "Zn", "Zn", "Zn", "Se", "Se", "Se", "Zn", "Zn", "Zn", "Se", "Se", "Se", "Zn", "Zn", "Zn", "Se", "Se", "Se", "Zn", "Zn", "Zn", "Se", "Se", "Se", "Zn", "Zn", "Zn", "Se", "Se", "Se", "Zn", "Zn", "Zn", "Se", "Se", "Se", "Zn", "Zn", "Zn", "Zn", "Zn", "Se", "Zn", "Se", "Se", "Se", "Zn", "Se", "Se", "Zn", "Zn", "Ni", "Ni", "Ni", "Ni", "Ge", "Ge", "Ge", "Ge", "Ni", "Ni", "Ni", "Ni", "Ni", "Ni", "Ni", "Ni", "Ge", "Ge", "Ge", "Ni", "Ge", "Ni", "Ni", "Ni", "Ni", "Ni", "Ni", "Ni", "Ni", "Ni", "Ni", "Ni", "Ge", "Ge", "Ge", "Ge", "Ni", "Ni", "Ni", "Ni", "Ni", "Ni", "Ni", "Ni", "Ni", "Ni", "Ni", "Ni", "Ge", "Ge", "Ge", "Ge", "Ni", "Ni", "Ni", "Ni", "Ni", "Ni", "Ni", "Ni", "Ni", "Ni", "Ni", "Ni"], "cartesian_positions_angstrom": [[1.69, 4.722, -16.533], [-4.33, 4.708, -16.514], [-0.316, 1.87, -16.523], [-2.322, 3.292, -16.54], [-2.296, 7.551, -16.487], [-6.31, 6.128, -16.513], [-4.308, 8.956, -16.5], [-0.313, 6.165, -16.45], [-0.344, 4.007, -15.318], [3.711, 5.416, -15.282], [-2.348, 5.375, -15.227], [-2.299, 9.658, -15.198], [-4.322, 6.875, -15.155], [1.693, 2.572, -15.172], [-0.218, 8.312, -15.091], [1.709, 6.889, -15.082], [1.706, 4.709, -14.158], [-0.312, 1.908, -14.096], [-2.26, 7.45, -14.071], [-4.358, 4.823, -14.056], [-4.347, 9.006, -13.829], [-6.421, 6.132, -13.812], [-0.324, 5.972, -13.768], [-1.858, 3.656, -13.435], [1.224, 7.312, -12.572], [-6.106, 8.138, -12.413], [-3.369, 10.332, -12.192], [-0.116, 4.356, -12.001], [-1.816, 8.487, -11.796], [-3.685, 4.083, -11.775], [1.966, 6.987, -10.113], [-5.975, 7.197, -10.079], [-3.975, 11.396, -10.044], [-1.997, 7.075, -9.874], [-4.025, 5.737, -9.957], [-0.032, 5.608, -9.891], [-2.041, 2.763, -8.09], [-5.98, 8.517, -8.019], [-2.013, 8.558, -7.95], [-3.999, 9.964, -8.04], [-4.0, 4.253, -8.0], [-0.028, 4.171, -7.954], [-2.004, 7.084, -6.011], [-6.011, 7.084, -6.011], [-2.004, 1.417, -6.011], [-4.007, 5.667, -6.011], [-8.014, 5.667, -6.011], [0.0, 5.667, -6.011], [-4.007, 4.25, -4.007], [-4.007, 9.918, -4.007], [0.0, 4.25, -4.007], [-2.004, 8.501, -4.007], [-6.011, 8.501, -4.007], [-2.004, 2.834, -4.007], [-2.004, 7.084, -2.004], [-6.011, 7.084, -2.004], [-2.004, 1.417, -2.004], [-4.007, 5.667, -2.004], [-8.014, 5.667, -2.004], [0.0, 5.667, -2.004], [-4.007, 4.25, 0.0], [-4.007, 9.918, 0.0], [0.0, 4.25, 0.0], [-2.004, 8.501, 0.0], [-6.011, 8.501, 0.0], [-2.004, 2.834, 0.0], [-2.004, 7.084, 2.004], [-6.011, 7.084, 2.004], [-2.004, 1.417, 2.004], [-4.007, 5.667, 2.004], [-8.014, 5.667, 2.004], [0.0, 5.667, 2.004], [-4.007, 4.25, 4.007], [-4.007, 9.918, 4.007], [0.0, 4.25, 4.007], [-2.004, 8.501, 4.007], [-6.011, 8.501, 4.007], [-2.004, 2.834, 4.007], [-2.004, 7.084, 6.011], [-6.011, 7.084, 6.011], [-2.004, 1.417, 6.011], [-4.007, 5.667, 6.011], [-8.014, 5.667, 6.011], [0.0, 5.667, 6.011], [-4.037, 9.838, 7.951], [0.004, 4.254, 7.998], [-4.001, 4.296, 8.037], [-2.014, 2.892, 7.946], [-1.975, 8.519, 8.015], [-6.051, 8.432, 8.086], [-4.043, 11.277, 9.883], [-0.023, 5.741, 9.951], [2.006, 7.075, 9.867], [-3.98, 5.731, 10.036], [-1.973, 7.198, 10.073], [-6.052, 6.988, 10.105], [0.315, 4.082, 11.761], [-1.824, 2.823, 11.785], [-4.136, 10.019, 11.987], [-3.378, 4.665, 12.182], [-2.115, 8.146, 12.4], [-6.798, 7.31, 12.561], [2.137, 3.655, 13.424], [3.676, 5.969, 13.753], [-2.42, 6.132, 13.796], [-4.357, 3.337, 13.814], [-0.358, 4.822, 14.04], [1.738, 7.447, 14.054], [-4.328, 7.573, 14.08], [-6.317, 4.709, 14.143], [-6.313, 6.887, 15.066], [-0.227, 2.641, 15.071], [-2.323, 8.239, 15.154], [-0.324, 6.873, 15.137], [-2.307, 3.99, 15.179], [1.651, 5.375, 15.212], [-4.312, 5.414, 15.265], [-4.36, 9.672, 15.304], [-0.322, 0.497, 16.428], [-4.318, 3.287, 16.486], [-2.31, 6.127, 16.494], [-2.306, 1.884, 16.468], [1.676, 3.29, 16.522], [-4.33, 7.536, 16.506], [-0.331, 4.705, 16.495], [-6.334, 4.72, 16.518], [-4.316, 9.671, 17.791], [1.698, 5.429, 17.755], [-0.312, 6.832, 17.729], [-2.322, 8.25, 17.726], [-6.35, 6.841, 17.712], [-0.335, 2.583, 17.738], [-2.337, 4.006, 17.749], [-4.34, 5.423, 17.778], [-4.33, 7.546, 19.044], [-0.321, 4.709, 19.027], [-6.333, 4.711, 19.056], [-2.324, 1.882, 19.042], [1.675, 3.291, 19.017], [-2.324, 6.136, 19.016], [-0.318, 0.47, 19.012], [-4.335, 3.284, 19.016], [-2.331, 8.252, 20.296], [-4.337, 9.676, 20.311], [1.675, 5.423, 20.29], [-0.326, 6.832, 20.289], [-4.324, 5.414, 20.305], [-6.326, 6.831, 20.28], [-0.317, 2.588, 20.307], [-2.322, 4.006, 20.29], [-2.323, 6.128, 21.564], [1.677, 3.294, 21.551], [-4.329, 3.292, 21.553], [-0.322, 0.467, 21.535], [-4.329, 7.55, 21.578], [-0.328, 4.709, 21.575], [-6.338, 4.701, 21.581], [-2.324, 1.885, 21.576], [-0.308, 6.844, 22.835], [-2.319, 8.25, 22.861], [-4.328, 9.668, 22.87], [1.693, 5.421, 22.808], [-2.339, 4.001, 22.852], [-4.341, 5.422, 22.842], [-6.347, 6.838, 22.815], [-0.343, 2.591, 22.882]]}}], "notes_on_the_results": {"notes": ["the search could add or remove atoms at the chemical potentials given, as if from a reservoir, and the interface energy includes what that gained; had the two crystals been their only source, with pure elements left over, the same cells would give 1.72 J/m², or less if those elements reacted in turn", "the calculated gap is 0.2 to 0.4 eV narrower than the measured one"]}, "run_times": ["structure search with the learned potential PET-MAD (166 atoms): 956 s on 16 vCPUs (AMD EPYC).", "r²SCAN relaxation in our DFT code (166 atoms): 303 s on 16 vCPUs (AMD EPYC).", "r²SCAN single point in our DFT code (166 atoms): 881 s on 60 vCPUs (AMD EPYC)."]}